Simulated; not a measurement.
{"formula": "Rh2SnGe", "space_group": "Pmmn", "property": "Bader charges", "method": {"name": "r²SCAN, with Bader's analysis of the density", "program": "our DFT code", "known_error": "In our tests on over 100 crystals, our DFT code's and VASP's mean charges of an element differed by 0.01 e in the median, and by about 0.3 e at most, in perchlorates, where our DFT code's match a calculation with all the electrons."}, "notes": ["A Bader charge is not an oxidation state: in a salt it's usually smaller, and in an alloy it also counts how the atoms share the space.", "Our own script averages the atoms' charges, and gives any maximum of the density on a bond between two like atoms of a non-metal or metalloid to those atoms.", "Electrons between the atoms, as in an electride, count as an atom's unless the density has a maximum there.", "The values leave out spin–orbit coupling."], "values": {"mean_charges_e": {"Rh": -0.57, "Sn": 0.68, "Ge": 0.46}, "mean_basin_volumes_Å3": {"Rh": 18.0, "Sn": 19.0, "Ge": 13.7}}, "structure": {"origin_choice": 2, "cell": {"a": 3.756, "b": 5.708, "c": 6.406}, "sites": [["Rh", "4e", 0.25, 0.5007, 0.2063], ["Sn", "2a", 0.25, 0.25, 0.5724], ["Ge", "2b", 0.25, 0.75, 0.8929]], "relaxed_in": "r²SCAN", "starting_structure": "a calculated one from the Open Quantum Materials Database"}, "ground_state": {"method": "r²SCAN", "program": "our DFT code", "energy_above_hull_meV_per_atom": 10, "magnetic_order": "none"}, "notes_on_the_results": {"notes": ["The remaining notes are on the crystal's structure and ground state.", "The crystal's relaxation began in space group P2_1/m with 8 atoms in the primitive cell, and ended within 0.03 Å of the higher symmetry of space group Pmmn.", "The crystal lies 10 meV per atom above another structure of this formula, one from Alexandria in space group P2_1/c."]}, "run_times": {"this_property": ["Our DFT code, r²SCAN single point with Bader charges (8 atoms, 648 k-points): 34 s on 4 vCPUs (AMD EPYC)."]}}